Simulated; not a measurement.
{"formula": "MgTi2O5", "space_group": "C2/c", "property": "phonon spectrum", "method": {"name": "harmonic phonons by finite displacements in r²SCAN", "program": "The DFT code for the forces and phonopy 4.13 for the interpolation, with our own scripts for the force constants and sums", "known_error": "In our tests of r²SCAN on insulators without moments, the highest optical frequency at Γ, without any longitudinal shift, was typically 1.3% from the measured one (91 crystals) and the entropy at 298 K 1.2% (62), with nine in ten within about 6 and 4%, but one soft polar mode was 30% too low."}, "notes": ["The force constants are from frozen waves at 6 distinct wavevectors, on a superlattice that is at least 10 Å across.", "The LO–TO splitting is from Born charges and ε∞ found by perturbation theory with r²SCAN.", "The optical frequencies at Γ are without the shift of the longitudinal modes.", "The sums over the modes are given whether or not the crystal survives to each temperature, and leave out anharmonicity and thermal expansion.", "An instability between the calculated wavevectors could be missed, as could a weak one to a uniform strain.", "The Debye temperature is that of a Debye spectrum with the same mean frequency, and can lie far from the usual one, which rests on the sound waves.", "The dispersion's lines are in the reciprocal axes of the conventional cell, and run from Γ up to the wave that doubles the primitive cell. A point with * is interpolated, which is least sure for the lowest branches, and can make a real mode imaginary. At ζ = 0 the longitudinal modes have their shift for that direction.", "Wavevectors q are in the reciprocal axes of the conventional cell.", "The remaining notes are on the crystal's structure and ground state.", "In a wide-gap oxide of Ti, V, Nb, Ta, Mo or W, the gap in r²SCAN is typically 0 to 15% below the measured edge of absorption, by our tests."], "structure": {"cell": {"a": 10.004, "b": 5.124, "c": 7, "beta": 110.33}, "sites": [["Mg", "4a", 0, 0, 0], ["Ti", "8f", 0.1343, 0.4843, 0.2216], ["O", "4e", 0, 0.2171, 0.25], ["O", "8f", 0.0864, 0.3518, 0.9458], ["O", "8f", 0.1942, 0.173, 0.6638]], "relaxed_in": "r²SCAN", "starting_structure": "a calculated one from the Open Quantum Materials Database"}, "values": {"has_imaginary_modes": false, "highest_frequency_cm-1": 891, "optical_frequencies_at_gamma_cm-1": [143, 145, 171, 192, 195, 209, 216, 219, 262, 271, 274, 280, 286, 292, 317, 323, 335, 339, 368, 377, 383, 397, 398, 413, 416, 426, 438, 438, 448, 463, 477, 480, 500, 529, 539, 545, 568, 584, 591, 595, 633, 637, 728, 747, 785], "highest_longitudinal_frequency_at_gamma_cm-1": 890, "frequencies_at_zone_boundary_cm-1": {"q = (1, 0, 0)": [98, 119, 147, 151, 157, 180, 180, 230, 233, 244, 253, 254, 262, 273, 278, 289, 316, 321, 324, 331, 345, 374, 375, 393, 401, 406, 407, 407, 413, 414, 434, 443, 476, 490, 502, 507, 510, 541, 545, 575, 619, 620, 622, 624, 667, 718, 806, 880], "q = (1/2, 1/2, 0)": [103, 131, 151, 155, 164, 175, 182, 198, 218, 230, 231, 239, 254, 276, 280, 286, 291, 300, 332, 335, 345, 359, 369, 370, 377, 385, 386, 430, 435, 448, 450, 456, 471, 491, 496, 506, 508, 530, 560, 563, 578, 619, 623, 679, 720, 751, 776, 825], "q = (0, 0, 1/2)": [104, 104, 121, 121, 186, 186, 199, 199, 214, 214, 239, 239, 266, 266, 284, 284, 323, 323, 330, 330, 365, 365, 381, 381, 390, 390, 434, 434, 441, 441, 454, 454, 469, 469, 504, 504, 535, 535, 560, 560, 594, 594, 636, 636, 728, 728, 800, 800], "q = (1, 0, 1/2)": [125, 125, 156, 156, 184, 184, 214, 214, 236, 236, 260, 260, 277, 277, 297, 297, 302, 302, 331, 331, 351, 351, 386, 386, 396, 396, 420, 420, 437, 437, 441, 441, 472, 472, 478, 478, 518, 518, 556, 556, 606, 606, 632, 632, 710, 710, 850, 850], "q = (1/2, 1/2, 1/2)": [140, 147, 165, 171, 172, 180, 201, 212, 213, 222, 242, 243, 253, 254, 278, 282, 296, 324, 338, 340, 356, 359, 376, 386, 387, 399, 409, 415, 420, 436, 450, 459, 462, 464, 491, 502, 520, 522, 549, 553, 581, 615, 656, 658, 736, 740, 798, 811]}, "dispersion_cm-1": {"(ζ, 0, 0)": {"ζ = 0": [0, 0, 0, 143, 145, 173, 192, 209, 216, 219, 233, 269, 271, 274, 280, 292, 317, 323, 328, 335, 345, 377, 381, 397, 398, 413, 414, 416, 426, 438, 448, 463, 477, 480, 500, 507, 539, 545, 568, 577, 591, 595, 624, 633, 637, 728, 785, 891], "ζ = 1/2*": [76, 88, 136, 147, 155, 164, 180, 183, 232, 241, 248, 265, 267, 275, 275, 298, 306, 318, 319, 350, 353, 379, 380, 385, 392, 396, 412, 416, 427, 438, 442, 449, 470, 482, 495, 504, 535, 539, 565, 575, 595, 608, 618, 641, 656, 718, 796, 887], "ζ = 1": [98, 119, 147, 151, 157, 180, 180, 230, 233, 244, 253, 254, 262, 273, 278, 289, 316, 321, 324, 331, 345, 374, 375, 393, 401, 406, 407, 407, 413, 414, 434, 443, 476, 490, 502, 507, 510, 541, 545, 575, 619, 620, 622, 624, 667, 718, 806, 880]}, "(0, ζ, 0)": {"ζ = 0": [0, 0, 0, 143, 145, 171, 192, 195, 209, 216, 224, 262, 274, 279, 280, 286, 292, 317, 333, 336, 339, 368, 377, 383, 398, 413, 416, 424, 435, 438, 438, 463, 464, 477, 480, 529, 539, 545, 556, 584, 591, 595, 602, 637, 727, 747, 785, 831], "ζ = 1/2*": [98, 134, 137, 158, 162, 169, 202, 202, 211, 214, 240, 246, 248, 251, 276, 287, 295, 311, 331, 335, 344, 365, 369, 372, 373, 380, 396, 419, 433, 447, 458, 473, 473, 478, 502, 508, 518, 532, 534, 572, 588, 594, 626, 686, 729, 756, 775, 815], "ζ = 1": [98, 119, 147, 151, 157, 180, 180, 230, 233, 244, 253, 254, 262, 273, 278, 289, 316, 321, 324, 331, 345, 374, 375, 393, 401, 406, 407, 407, 413, 414, 434, 443, 476, 490, 502, 507, 510, 541, 545, 575, 619, 620, 622, 624, 667, 718, 806, 880]}, "(0, 0, ζ)": {"ζ = 0": [0, 0, 0, 143, 145, 192, 194, 209, 216, 216, 219, 271, 273, 274, 280, 292, 317, 323, 329, 335, 339, 368, 377, 397, 397, 413, 416, 426, 431, 438, 448, 463, 477, 480, 500, 526, 539, 545, 568, 575, 591, 595, 633, 637, 706, 728, 785, 813], "ζ = 1/4*": [59, 60, 109, 137, 154, 175, 204, 209, 211, 218, 237, 256, 264, 277, 278, 301, 304, 317, 333, 337, 348, 368, 378, 393, 398, 405, 410, 427, 436, 446, 450, 461, 473, 475, 508, 514, 529, 539, 567, 568, 593, 593, 634, 637, 716, 729, 790, 809], "ζ = 1/2": [104, 104, 121, 121, 186, 186, 199, 199, 214, 214, 239, 239, 266, 266, 284, 284, 323, 323, 330, 330, 365, 365, 381, 381, 390, 390, 434, 434, 441, 441, 454, 454, 469, 469, 504, 504, 535, 535, 560, 560, 594, 594, 636, 636, 728, 728, 800, 800]}}, "density_of_states": {"bin_width_cm-1": 50, "percent_of_modes": [0, 1, 5, 9, 9, 11, 7, 12, 11, 8, 7, 5, 4, 2, 3, 2, 2, 1]}, "mean_frequency_cm-1": 398, "mean_frequency_by_element_cm-1": {"Mg": 320, "Ti": 314, "O": 448}, "debye_temperature_of_the_mean_frequency_K": 764, "widest_gap_cm-1": 0, "zero_point_energy_meV_per_atom": 74.1, "vibrational_free_energy_meV_per_atom": {"50 K": 74, "100 K": 73, "200 K": 67, "298 K": 55, "600 K": -18, "1000 K": -170}, "vibrational_entropy_J_per_K_mol_atoms": {"50 K": 0.4, "100 K": 2.5, "200 K": 9.0, "298 K": 15.5, "600 K": 30.1, "1000 K": 42.1}, "isochoric_heat_capacity_J_per_K_mol_atoms": {"50 K": 1.2, "100 K": 5.5, "200 K": 13.7, "298 K": 18.2, "600 K": 22.9, "1000 K": 24.1}, "isochoric_specific_heat_at_298_K_J_per_g_K": 0.729, "mean_on_site_force_constant_N_per_m": {"Mg": 164, "Ti": 369, "O": 217}, "rms_displacement_along_one_axis_at_298_K_Å": {"Mg": 0.073, "Ti": 0.065, "O": 0.073}, "rms_displacement_along_one_axis_at_0_K_Å": {"Mg": 0.05, "Ti": 0.039, "O": 0.054}, "rms_displacement_by_axis_at_298_K_Å": {"Mg": {"a": 0.08, "b": 0.065, "c": 0.076}, "Ti": {"a": 0.062, "b": 0.066, "c": 0.067}, "O": {"a": 0.075, "b": 0.069, "c": 0.073}}}, "measured": ["Measured on MgTi2O5 (Cmcm): heat capacity 147 J/(mol K) (298.15 K).", "Measured on MgTi2O5 (Cmcm): heat capacity 18.357 J/(K·mol of atoms) (298 K, low-temperature calorimetry).", "Measured on MgTi2O5 (alloy, Cmcm): highest zone-centre phonon 784.4 cm⁻¹ (Raman).", "Measured on MgTi2O5 (Cmcm): highest zone-centre phonon 784 cm⁻¹ (at room temperature, by Raman spectroscopy, on a powder).", "Measured on MgTi2O5 (orthorhombic, Cmcm): standard entropy 135.6 J/(mol K) (298 K).", "Measured on MgTi2O5 (Cmcm): standard entropy 127.3 J/(mol K), or 15.91 J/(K·mol of atoms) (298 K)."], "ground_state": {"method": "r²SCAN", "program": "dft", "energy_above_hull_meV_per_atom": 23, "magnetic_order": "none"}, "notes_on_the_results": {"notes": ["The zone's boundary is listed only where a wave doubles the cell. The softest mode there has 81% of its kinetic energy on Ti and 12% on O, and moves the atoms mostly along c. Ti moves furthest.", "The spectrum has no gap wider than 6 cm⁻¹.", "The remaining notes are on the crystal's structure and ground state.", "The crystal lies 23 meV per atom above another structure of this formula, one from the Materials Project in space group Cmcm."]}, "run_times": {"this_property": ["r²SCAN single point (16 atoms, 120 k-points): 12 s on 4 vCPUs (AMD EPYC).", "r²SCAN single point, 119 runs: from 6 s (16 atoms, 120 k-points) to 26 s (32 atoms, 60 k-points) on 16 vCPUs (AMD EPYC), summing to 33 min.", "r²SCAN DFPT permittivity and Born charges with their ground state (16 atoms, 72 k-points, further k-points of its own for the field's response): 12 s on 16 vCPUs (AMD EPYC).", "phonopy, phonon spectrum and thermal properties from given force constants (16 atoms): 8 s on 4 vCPUs (AMD EPYC).", "phonopy, phonon density of states from given force constants (16 atoms): 5 s on 4 vCPUs (AMD EPYC).", "phonopy, phonon dispersion from given force constants (16 atoms): 2 s on 4 vCPUs (AMD EPYC).", "Together these used 9.0 vCPU-hours."]}}